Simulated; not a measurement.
{"formula": "ScNbPd2Sn2", "space_group": "Pmn2_1", "property": "lattice thermal conductivity", "of": {"temperature_K": 600}, "method": {"name": "the phonons' Boltzmann equation with three-phonon, four-phonon and isotope scattering, and wave-like tunnelling between branches, on forces from r²SCAN", "program": "The DFT code, phono3py 4.13 and FourPhonon 1.3, with our own scripts for the force constants", "known_error": "In our test of r²SCAN near 300 K on 44 crystals that are bonded in three dimensions, it lay typically 13% above single crystals' measured values and 50% above polycrystals', and one in ten was off by a factor of 2."}, "notes": ["The crystal is taken as perfectly ordered, and any mixing of its elements on one kind of site, as in a solid solution, would usually lower the conductivity, and greatly if their masses differ widely.", "The conductivity is a mean over directions, for the perfect lattice as it is at 0 K, whether or not that survives to this temperature.", "The force constants were fitted to the forces in 118 randomly displaced supercells, with Born charges found by perturbation theory with r²SCAN.", "The strongest bonds set the cubic forces' share, which says little of a loosely held atom.", "The carriers' medians are weighted by the heat that each mode carries, and that of the free path needn't be the product of the other two. These medians follow whichever modes still carry the heat, so more scattering can raise them.", "Branches are counted from the lowest at each wavevector.", "The phonons' mesh has 819 wavevectors, and a listed mode's share of the heat is that of all its equivalent wavevectors together. The modes nearest Γ also stand for the longer waves that the mesh misses, so their shares, and those of the lowest frequencies, depend on the mesh.", "Tunnelling between branches is in the conductivity, and is left out of the shares of the heat and of the medians.", "An element's sites are numbered in the order in which the structure lists them.", "Wavevectors q are in the reciprocal axes of the conventional cell.", "The values leave out spin–orbit coupling.", "The remaining notes are on the crystal's structure and ground state.", "In an intermetallic compound, boride, carbide or silicide of a transition metal, the gap in r²SCAN can be too wide as well as too narrow."], "caution": "The crystal's structure or ground state is in some doubt; see the notes after the results.", "structure": {"cell": {"a": 4.429, "b": 8.897, "c": 6.283}, "sites": [["Sc", "2a", 0, 0.1219, 0], ["Nb", "2a", 0, 0.6265, 0.0069], ["Pd", "2a", 0, 0.3834, 0.2615], ["Pd", "2a", 0, 0.8659, 0.2456], ["Sn", "2a", 0, 0.1254, 0.4949], ["Sn", "2a", 0, 0.6259, 0.5109]], "relaxed_in": "r²SCAN", "starting_structure": "a calculated one from the Open Quantum Materials Database"}, "values": {"conductivity_W_per_m_K": 5.0, "conductivity_by_axis_W_per_m_K": {"a": 5.3, "b": 4.5, "c": 5.3}, "isotopically_pure_conductivity_W_per_m_K": 5.1, "conductivity_in_100_nm_grains_W_per_m_K": 3.2, "conductivity_by_axis_within_one_100_nm_grain_W_per_m_K": {"a": 3.5, "b": 2.9, "c": 3.4}, "frequency_below_which_heat_is_carried_in_100_nm_grains_cm-1": {"50%": 65, "90%": 113}, "percent_of_heat_by_the_lowest_three_branches_in_100_nm_grains": 68, "lattice_thermal_diffusivity_mm2_per_s": 2.5, "isochoric_heat_capacity_MJ_per_m3_K": 1.98, "heat_carriers": {"median_free_path_nm": 43, "median_speed_km_per_s": 2.5, "median_lifetime_ps": 14, "percent_of_heat_capacity_that_carries_half_the_heat": 0.98}, "frequency_below_which_heat_is_carried_cm-1": {"50%": 52, "90%": 101}, "percent_of_heat_by_frequency_cm-1": {"0 to 40": 34, "40 to 60": 23, "60 to 80": 19, "80 to 100": 13, "100 to 120": 5, "120 to 140": 2, "over 140": 4}, "percent_of_heat_by_branch": {"1": 24, "2": 24, "3": 29, "4": 4, "5": 5, "6": 1, "7 to 36": 12}, "modes_that_carry_the_most_heat": [{"branch": 3, "at": "q = (1/13, 0, 0)", "equivalent_wavevectors": 2, "frequency_cm-1": 29, "speed_km_per_s": 5.0, "lifetime_ps": 70, "percent_of_heat": 2.8}, {"branch": 3, "at": "q = (0, 0, 1/9)", "equivalent_wavevectors": 2, "frequency_cm-1": 29, "speed_km_per_s": 4.8, "lifetime_ps": 69, "percent_of_heat": 2.6}, {"branch": 3, "at": "q = (1/13, 1/7, 1/9)", "equivalent_wavevectors": 8, "frequency_cm-1": 49, "speed_km_per_s": 4.8, "lifetime_ps": 23, "percent_of_heat": 2.5}, {"branch": 3, "at": "q = (1/13, 0, 1/9)", "equivalent_wavevectors": 4, "frequency_cm-1": 42, "speed_km_per_s": 4.9, "lifetime_ps": 35, "percent_of_heat": 2.4}, {"branch": 3, "at": "q = (0, 1/7, 1/9)", "equivalent_wavevectors": 4, "frequency_cm-1": 40, "speed_km_per_s": 4.9, "lifetime_ps": 35, "percent_of_heat": 2.3}, {"branch": 3, "at": "q = (1/13, 1/7, 0)", "equivalent_wavevectors": 4, "frequency_cm-1": 38, "speed_km_per_s": 4.7, "lifetime_ps": 35, "percent_of_heat": 2.0}, {"branch": 3, "at": "q = (0, 1/7, 0)", "equivalent_wavevectors": 2, "frequency_cm-1": 27, "speed_km_per_s": 5.0, "lifetime_ps": 56, "percent_of_heat": 2.0}, {"branch": 2, "at": "q = (1/13, 1/7, 1/9)", "equivalent_wavevectors": 8, "frequency_cm-1": 28, "speed_km_per_s": 2.7, "lifetime_ps": 39, "percent_of_heat": 1.4}], "heat_capacity_weighted_anharmonic_linewidth_percent_of_frequency": 1.2, "cubic_forces_at_classical_thermal_displacements_percent_of_harmonic": 22, "four_phonon_percent_of_heat_carrying_phonons_scattering": 6, "tunnelling_percent_of_conductivity": 3}, "ground_state": {"method": "r²SCAN", "program": "dft", "energy_above_hull_meV_per_atom": 12, "magnetic_order": "none"}, "notes_on_the_results": {"notes": ["The conductivity would be 7% higher without four-phonon scattering, and 1% lower in the relaxation-time approximation.", "Our own correction for the longest sound waves, which phono3py's mesh samples poorly, gives 12% of the conductivity.", "The grains' walls are taken to scatter every phonon. The conductivity in grains includes 0.14 W/(m K) of tunnelling, which was calculated again with the walls' scattering added to the modes' widths. The values by axis within one grain include tunnelling.", "By the fitted force constants, the lowest optical mode at Γ is 81 cm⁻¹, moving the atoms mostly along a, with 48% of its kinetic energy on Pd (39% on Pd1) and 41% on Sn (35% on Sn2); and the lowest mode of the waves that double the cell, at q = (0, 1/2, 0), is 44 cm⁻¹, moving the atoms mostly along a, with 37% of its kinetic energy on Pd (34% on Pd1), 36% on Sn (32% on Sn2) and 25% on Nb. A mode can be low because its atoms are heavy, so these shares needn't show which atom is held most loosely.", "A separate calculation of its harmonic spectrum, by frozen waves, found no imaginary mode at its own wavevectors.", "The remaining notes are on the crystal's structure and ground state.", "The crystal lies 12 meV per atom above another structure of this formula, one from our own calculations in space group I-42d."]}, "run_times": {"this_property": ["Drawing of randomly displaced supercells: 1 s on 4 vCPUs (AMD EPYC).", "r²SCAN single point, 122 runs: from 17 s (36 atoms, 24 k-points) to 4.2 min (60 atoms, 24 k-points) on 16 vCPUs, summing to 2.3 h.", "r²SCAN DFPT permittivity and Born charges with their ground state (12 atoms, 144 k-points, further k-points of its own for the field's response): 74 s on 16 vCPUs (Intel Xeon).", "phono3py and FourPhonon, phonon Boltzmann transport with three-phonon scattering and randomly sampled four-phonon processes, after a fit of force constants to given forces (12 atoms, 819 three-phonon q-points): 3.2 min on 16 vCPUs (AMD EPYC).", "Together these used 39 vCPU-hours."]}}